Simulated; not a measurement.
{"series": "A metal's adatom takes a ligand from the terrace and desorbs (the metal and its face: Rh on Rh(111); the element that it takes: F; its other ligands, which are O atoms: 0; the atoms of that element on the cell's terrace: 4)", "what_changes": "the atoms of that element that it already has", "about": "These values are gathered from the members' own records, and the series may have further members that aren't given here. A pair of members is compared in the methods that have both. The methods disagree on it if two put it in opposite orders, each by more than any stated margin, and it's otherwise too close to tell if one is within that margin. Signs are counted likewise. A percentage is null where the mean size is within the margin. Agreement between methods doesn't show that they're right.", "quantities": [{"quantity": "the barrier to the ligand's uptake, from the lowest earlier minimum, in eV"}, {"quantity": "the reaction energy of the ligand's uptake, to the lowest adsorbed product found, in eV", "methods_and_checks": ["Plane-wave PAW DFT on slabs in the DFT code, with no zero-point terms. A learned potential proposed the structures, r²SCAN+rVV10 converged them, and any other method is a single point on those. This sort of step hasn't been checked against measurements. In a related check of 14 measured bonds of H, O, Cl and I atoms to metals, r²SCAN+rVV10 overbound by a mean 12% (28% in the four with a halogen), where RPBE erred by 5%. The methods' agreement is therefore also counted without them."], "agreement": {"margin": 0.03, "all methods but RPBE": {"on_each_pair's_order": {"agree": 3, "disagree": 0}}, "all methods": {"on_each_pair's_order": {"agree": 2, "disagree": 0, "too_close_to_tell": 1}}, "rev-vdW-DF2 against r²SCAN+rVV10": {"on_each_pair's_order": {"agree": 3, "disagree": 0}, "mean_difference": 0.133, "mean_absolute_difference_as_percent_of_the_mean_size": 41.3}, "RPBE against r²SCAN+rVV10": {"on_each_pair's_order": {"agree": 2, "disagree": 0, "too_close_to_tell": 1}, "mean_difference": 0.19, "mean_absolute_difference_as_percent_of_the_mean_size": 75.4}}}, {"quantity": "the desorption energy of the lowest adsorbed product found, in eV", "methods_and_checks": ["Plane-wave PAW DFT on slabs in the DFT code, with no zero-point terms. A learned potential proposed the structures, r²SCAN+rVV10 converged them, and any other method is a single point on those. This sort of step hasn't been checked against measurements. In a related check of 14 measured bonds of H, O, Cl and I atoms to metals, r²SCAN+rVV10 overbound by a mean 12% (28% in the four with a halogen), where RPBE erred by 5%. The methods' agreement is therefore also counted without them."], "agreement": {"margin": 0.03, "all methods but RPBE": {"on_each_pair's_order": {"agree": 3, "disagree": 0}}, "all methods": {"on_each_pair's_order": {"agree": 2, "disagree": 1}}, "rev-vdW-DF2 against r²SCAN+rVV10": {"on_each_pair's_order": {"agree": 3, "disagree": 0}, "mean_difference": -0.367, "mean_absolute_difference_as_percent_of_the_mean_size": 9.3}, "RPBE against r²SCAN+rVV10": {"on_each_pair's_order": {"agree": 2, "disagree": 1}, "mean_difference": -1.75, "mean_absolute_difference_as_percent_of_the_mean_size": 44.4}}}, {"quantity": "the reaction energy, to the product in the gas, in eV", "methods_and_checks": ["Plane-wave PAW DFT on slabs in the DFT code, with no zero-point terms. A learned potential proposed the structures, r²SCAN+rVV10 converged them, and any other method is a single point on those. This sort of step hasn't been checked against measurements. In a related check of 14 measured bonds of H, O, Cl and I atoms to metals, r²SCAN+rVV10 overbound by a mean 12% (28% in the four with a halogen), where RPBE erred by 5%. The methods' agreement is therefore also counted without them."], "agreement": {"margin": 0.03, "all methods but RPBE": {"on_each_pair's_order": {"agree": 3, "disagree": 0}}, "all methods": {"on_each_pair's_order": {"agree": 3, "disagree": 0}}, "rev-vdW-DF2 against r²SCAN+rVV10": {"on_each_pair's_order": {"agree": 3, "disagree": 0}, "mean_absolute_difference_as_percent_of_the_mean_size": 6.5}, "RPBE against r²SCAN+rVV10": {"on_each_pair's_order": {"agree": 3, "disagree": 0}, "mean_difference": -1.54, "mean_absolute_difference_as_percent_of_the_mean_size": 43.3}}}]}